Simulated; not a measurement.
{"formula": "ScZrAu", "space_group": "Pnma", "property": "relaxed structure and formation energy", "method": {"name": "r²SCAN", "program": "our DFT code", "known_error": "On alloys and other crystals with few anions or none in our tests, it missed measured formation enthalpies by 0.05 eV per atom and volumes by 1.5% on average. Its competing phases and elements may have used any of our builds. Put on one zero, their energies agreed within 0.13 meV per atom in nine of ten, but about one magnetic run in fifty ended in another state."}, "notes": ["A learned potential took the relaxation's first steps, and DFT finished it. No distortion of lower symmetry was looked for, except any that an order of spins or orbitals brings, so the crystal may be unstable against one.", "The values with spin–orbit coupling rest on a further run, with no atom moved. All the others leave it out. In our tests on six compounds, our DFT code and VASP differed by 0.01 eV per atom on average in the coupling's effect on the formation energy.", "The hull is built from a list of measured and predicted phases of these elements, in the same method. Most of those were relaxed by a learned potential and then loosely by DFT, which in a few left the potential's cell as it was.", "In our tests the cohesive energies of 22 transition metals missed by 0.4 eV per atom on average, and a compound carries its elements' errors in proportion.", "The states at the Fermi level are averaged over about 0.1 eV.", "The formation energy is relative to hcp Sc (ferromagnetic in r²SCAN, unlike the real metal; the moments lower that metal by about 40 meV per Sc atom), ω-Zr (lower in r²SCAN than its usual form) and fcc Au.", "Our list of phases has no other structure of this formula, so none was compared."], "structure": {"cell": {"a": 6.586, "b": 4.71, "c": 8.266}, "sites": [["Sc", "4c", 0.0114, 0.25, 0.195], ["Zr", "4c", 0.1743, 0.25, 0.5822], ["Au", "4c", 0.252, 0.25, 0.9085]], "relaxed_in": "r²SCAN", "before_relaxation": {"source": "a calculated one from the Alexandria database", "space_group": "Pnma", "cell": {"a": 6.576, "b": 4.694, "c": 8.408}, "sites": [["Sc", "4c", 0.0165, 0.25, 0.1952], ["Zr", "4c", 0.1698, 0.25, 0.5764], ["Au", "4c", 0.2422, 0.25, 0.9006]]}}, "values": {"formation_energy_eV_per_atom": -0.539, "energy_above_hull_meV_per_atom": 57, "cohesive_energy_eV_per_atom": 4.92, "band_gap_eV": 0.0, "states_at_fermi_level_per_eV_per_atom": 0.37, "unenhanced_sommerfeld_coefficient_mJ_per_K2_per_mol_of_atoms": 0.87, "density_g_per_cm3": 8.63, "volume_Å3_per_atom": 21.37, "magnetic_order": "none", "formation_energy_with_spin_orbit_eV_per_atom": -0.583, "band_gap_with_spin_orbit_eV": 0.0, "states_at_fermi_level_with_spin_orbit_per_eV_per_atom": 0.39, "dimensions_of_bonding": 3, "is_polar": false, "nearest_neighbours_Å": {"Zr–Au": 2.75, "Sc–Au": 2.85}, "neighbours": {"Sc": "5 Au (1 at 2.85, 2 at 3.05 and 2 at 3.33 Å), 6 Zr at 3.19 to 3.38 Å and 2 Sc at 3.42 Å", "Zr": "4 Au (1 at 2.75, 1 at 2.78 and 2 at 2.80 Å), 6 Sc at 3.19 to 3.38 Å and 2 Zr at 3.56 Å", "Au": "4 Zr (1 at 2.75, 1 at 2.78 and 2 at 2.80 Å) and 5 Sc (1 at 2.85, 2 at 3.05 and 2 at 3.33 Å)"}, "lowest_mixture_of_other_formulas": [{"formula": "Zr3Au", "space_group": "Pm-3n", "share_of_atoms": 0.444, "formation_energy_eV_per_atom": -0.375, "structure_is_from": "the Materials Project"}, {"formula": "Sc2Au", "space_group": "Pnma", "share_of_atoms": 0.333, "formation_energy_eV_per_atom": -0.715, "structure_is_from": "the Materials Project"}, {"formula": "ScAu", "space_group": "Cmcm", "share_of_atoms": 0.222, "formation_energy_eV_per_atom": -0.86, "structure_is_by_analogy": true}], "energy_above_that_mixture_meV_per_atom": 57}, "notes_on_the_results": {"notes": ["The ScAu in the mixture lies 5 meV per atom below a measured form, which is in space group Pm-3m (COD 1510291).", "No lower state came from starting with parallel or opposed spins."]}, "run_times": {"relaxation_and_ground_state": ["The learned potential PET-MAD, first guess at the structure, which DFT may not use (12 atoms): 8 s on 4 vCPUs (AMD EPYC).", "Our DFT code, r²SCAN single point, 8 runs (12 atoms): from 15 s (120 k-points, light settings) to 62 s (120 k-points, spin-polarised, light settings) on 4 vCPUs (Intel Xeon), summing to 5.0 min.", "Our DFT code, r²SCAN single point, 4 runs: from 14 s (12 atoms, 360 k-points) to 53 s (24 atoms, 72 k-points, spin-polarised, light settings) on 16 vCPUs (Intel Xeon), summing to 2.4 min.", "Our DFT code, r²SCAN relaxation (12 atoms, 144 k-points, 7 steps): 21 s on 16 vCPUs (Intel Xeon).", "Our DFT code, r²SCAN single point with band energies (12 atoms, 168 k-points, bands at 176 k-points): 23 s on 16 vCPUs (Intel Xeon).", "Our DFT code, r²SCAN single point with density of states (12 atoms, 90 k-points, 720-point k-mesh for the density of states): 18 s on 16 vCPUs (Intel Xeon).", "Our DFT code, r²SCAN+SOC single point with density of states (12 atoms, 90 k-points, 720-point k-mesh for the density of states): 4.9 min on 16 vCPUs (Intel Xeon).", "Together these used 2.6 vCPU-hours."]}}